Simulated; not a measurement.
{"formula": "Zr2ON2", "space_group": "Pnma", "property": "relaxed structure and formation energy", "method": {"name": "r²SCAN", "program": "dft", "known_error": "On compounds other than oxides and halides in our tests, it missed measured formation enthalpies by 0.06 eV per atom and volumes by 1.6% on average. Its competing phases and elements may have used any of our builds. Put on one zero, their energies agreed within 0.13 meV per atom in nine of ten, but about one magnetic run in fifty ended in another state."}, "notes": ["A learned potential took the relaxation's first steps, and DFT finished it. No distortion of lower symmetry was looked for, except any that an order of spins or orbitals brings, so the crystal may be unstable against one.", "The hull is built from a list of measured and predicted phases of these elements, in the same method. Most of those were relaxed by a learned potential and then loosely by DFT, which in a few left the potential's cell as it was.", "In our tests the cohesive energies of 22 transition metals missed by 0.4 eV per atom on average, and a compound carries its elements' errors in proportion.", "A label such as Zr1 counts that element's sites, in the structure's order.", "The formation energy is relative to ω-Zr (lower in r²SCAN than its usual form), O₂ molecules and N₂ molecules."], "caution": "Some of these results are doubtful; see the notes after them.", "values": {"formation_energy_eV_per_atom": -2.305, "energy_above_hull_meV_per_atom": 100, "cohesive_energy_eV_per_atom": 7.06, "band_gap_eV": 0.23, "gap_is_direct": true, "least_direct_gap_eV": 0.23, "density_g_per_cm3": 6.66, "volume_Å3_per_atom": 11.29, "magnetic_order": "none", "dimensions_of_bonding": 3, "is_polar": false, "nearest_neighbours_Å": {"Zr–N": 2.17, "Zr–O": 2.26}, "neighbours": {"Zr1": "5 N (2 at 2.17, 1 at 2.23 and 2 at 2.27 Å) and 2 O at 2.26 and 2.30 Å", "Zr2": "5 N (2 at 2.24, 1 at 2.25 and 2 at 2.34 Å) and 3 O (2 at 2.26 and 1 at 2.76 Å)", "O": "5 Zr (3 at 2.26, 1 at 2.30 and 1 at 2.76 Å)", "N1": "5 Zr (2 at 2.17, 1 at 2.23 and 2 at 2.34 Å)", "N2": "5 Zr (2 at 2.24, 1 at 2.25 and 2 at 2.27 Å)"}, "shortest_distances_of_other_pairs_Å": {"Zr–Zr": 3.13}, "lowest_mixture_of_other_formulas": [{"formula": "Zr3O3N2", "space_group": "Cm", "share_of_atoms": 0.533, "formation_energy_eV_per_atom": -2.903, "structure_is_from": "the Materials Project"}, {"formula": "Zr3N4", "space_group": "Pnma", "share_of_atoms": 0.467, "formation_energy_eV_per_atom": -1.806, "structure_is_from": "the Materials Project"}], "energy_above_that_mixture_meV_per_atom": 86}, "structure": {"cell": {"a": 8.533, "b": 3.126, "c": 8.467}, "sites": [["Zr", "4c", 0.0046, 0.25, 0.1781], ["Zr", "4c", 0.1811, 0.25, 0.5016], ["O", "4c", 0.2743, 0.25, 0.1894], ["N", "4c", 0.1234, 0.25, 0.9441], ["N", "4c", 0.4524, 0.25, 0.8671]], "relaxed_in": "r²SCAN", "before_relaxation": {"source": "a calculated one from the Materials Project", "space_group": "Pnma", "cell": {"a": 8.605, "b": 3.152, "c": 8.555}, "sites": [["Zr", "4c", 0.0053, 0.25, 0.1788], ["Zr", "4c", 0.1818, 0.25, 0.5013], ["O", "4c", 0.2737, 0.25, 0.1901], ["N", "4c", 0.1243, 0.25, 0.9445], ["N", "4c", 0.4524, 0.25, 0.867]]}}, "notes_on_the_results": {"notes": ["With a gap as narrow as this crystal's, r²SCAN can put the wrong valley lowest, as it does in Ge.", "Through its 2 O and 5 N, Zr1 shares faces with 2 Zr, edges with 8 Zr, and corners with 6 Zr. Through its 3 O and 5 N, Zr2 shares faces with 4 Zr, edges with 6 Zr, and corners with 8 Zr.", "The crystal lies 100 meV per atom above another structure of this formula, one from the Materials Project in space group P1. That structure has a formation energy of −2.404 eV per atom and 13.1 Å³ per atom, and is listed with 40 atoms in its primitive cell. On its own mesh of k-points, that structure's gap is 2.1 eV in r²SCAN.", "No moments survive from a start with parallel spins.", "The band gap is direct, at Γ.", "In r²SCAN, a gap as narrow as this crystal's is often half the real one, or less."]}, "run_times": {"relaxation_and_ground_state": ["The learned potential PET-MAD, first guess at the structure, which DFT may not use (20 atoms): 13 s on 4 vCPUs (Intel Xeon).", "r²SCAN single point, 5 runs (20 atoms): from 10 s (48 k-points, light settings) to 34 s (192 k-points) on 4 vCPUs (Intel Xeon), summing to 1.7 min.", "r²SCAN relaxation (20 atoms, 162 k-points, 7 steps): 8 s on 16 vCPUs (AMD EPYC).", "r²SCAN single point with band energies (20 atoms, 96 k-points, bands at 129 k-points): 24 s on 16 vCPUs (Intel Xeon).", "r²SCAN single point with band energies (20 atoms, 96 k-points, bands at 4 k-points): 17 s on 4 vCPUs (Intel Xeon).", "Together these used 17 vCPU-minutes."]}}